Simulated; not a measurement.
{"reaction": "Ru(C4H6)(CO)3 → Ru(C4H6)(CO)2 + CO", "what": "Loss of CO from (butadiene)tricarbonylruthenium as a neutral molecule, in the gas", "ligands": {"C4H6": "butadiene", "CO": "carbonyl"}, "about": "Each species is calculated as one uncharged molecule in vacuum, in its lowest form found, whatever its form in a real solid, liquid or vapour. Molecules are chosen to fill series, and some have never been made.", "series": ["Loss of CO from Ru(CO)3Z (Z neutral) as a neutral molecule, in the gas"], "method": {"program": "The DFT code, in Gaussian basis sets, with all electrons and scalar relativity (X2C).", "structures": "Shapes, conformers and spins were searched with the learned potential OrbMol-v2. The lowest few of each spin were then relaxed in PBE0-D3(BJ), which also gave the harmonic vibrations. That used x2c-TZVPPall on C and H, and the energies' basis on other atoms.", "energies": "Single points on those structures, each with a search for lower electronic states, in x2c-TZVPPall (quadruple zeta from K on) with added diffuse functions, and with no counterpoise correction. Open shells are unrestricted, and so is a singlet where that lowers it. Each species has the spin that is lowest in ωB97M-V, which is the main method. ωB97M(2) is a double hybrid. Its second-order term can fail badly for a partly filled d shell, above all in the first row.", "CCSD(T)": "On restricted Hartree–Fock orbitals, in x2c-TZVPPall, plus MP2's change on going to x2c-QZVPPall with added diffuse functions. Hf to Hg instead have cc-pwCVTZ-PP and cc-pwCVQZ-PP, with core potentials. The valence is correlated, with any shells just under it, and the rest is frozen. It isn't extrapolated to a complete basis.", "thermal_terms": "An ideal gas at 1 bar, of rigid rotors with PBE0-D3(BJ)'s unscaled harmonic vibrations. The entropy of modes under about 100 cm⁻¹ is damped by Grimme's formula. Only one conformer counts, so entropies and free energies of floppy molecules are rough. All the methods share these terms, and the spin–orbit shift.", "charges_and_bond_orders": "Intrinsic charges and spin populations come from the DFT code's own form of intrinsic atomic orbitals, and bond orders are Wiberg–Mayer indices in similar orbitals.", "spin_orbit_coupling": "Its shift is that of self-consistent two-component PBE0, in a triple-zeta basis with spin–orbit core potentials on heavy atoms. A light degenerate radical has its first-order lowering instead, and a free F, Cl or Br atom has its hydride's shift plus that lowering (an atom's from the DFT code's built-in PBE atom)."}, "check_against_measurements": "On 25 measured binding enthalpies of neutral ligands (mostly CO on transition metals, and amines and ethers on group 13), ωB97M-V is off by a mean of 13 kJ/mol (12%), and misses the marks that were set beforehand. Its changes between like molecules are 52% off, and 23 of the 27 clear ones have the right sign. The other methods' mean errors are PBE0-D3(BJ) 14% (a miss), r²SCAN-D4 17% (a miss), ωB97M(2) 27% (a miss), CCSD(T) 9.9% on 18. CCSD(T)'s leaves out 2 cases with a free Cu atom or opposed spins, withheld by a rule made after this check showed that such values can be far off.", "check_of_the_search": "Of 139 random reactions that were searched again, with 2.5 times the effort and other random starts, 0 of 263 species and 2 of 32 saddles came out over 4 kJ/mol lower. The largest fall in a barrier was 41 kJ/mol (13%). The reaction enthalpies moved by a mean of 0.1 kJ/mol (0.04%). That leaves out 1 whose repeat hadn't ended.", "products_less_reactants": {"enthalpy_at_298_K_kJ_per_mol": {"ωB97M-V": 159.5, "PBE0-D3(BJ)": 178.6, "r²SCAN-D4": 183.2, "ωB97M(2)": 174.8, "CCSD(T)": 163.7}, "agreement": "The 5 values agree on its sign. They span 24 kJ/mol, or 15% of ωB97M-V's.", "its_parts_kJ_per_mol": {"ωB97M-V electronic energy": 167.1, "spin–orbit shift": -0.2, "PBE0-D3(BJ) zero-point energy": -10.3, "heating to 298 K": 3.0}, "PBE0-D3(BJ)_entropy_at_298_K_J_per_mol_K": 163, "ωB97M-V_Gibbs_energy_at_1_bar_kJ_per_mol": {"298 K": 111, "500 K": 77, "700 K": 44}, "D3(BJ)_dispersion's_part_of_PBE0's_value_kJ_per_mol": 10.2}, "the_broken_bond_in_PBE0-D3(BJ)": {"ligand": "CO", "distances_Å": {"Ru–C": 1.912}, "bond_order": 0.89, "relaxed_force_constant_N_per_m": 268, "ligand's_intrinsic_charge_e": -0.09, "ligand's_Bader_charge_e": -0.17, "electronic_energy_to_part_the_unrelaxed_fragments_kJ_per_mol": 211, "their_relaxation_afterwards_kJ_per_mol": {"the rest": -24, "the ligand": -1}}, "ceilings_on_the_rate": {"method": "A rough ceiling, as no path was searched: the equilibrium constant, times the rate at which the two products would rejoin if every collision of hard spheres 5 Å across did so, and at most kT/h. A barrier to rejoining, a change of spin or the need to line up makes the real rate lower, perhaps by powers of ten. It's the forward rate alone, in the high-pressure limit, so a small molecule at a reactor's pressure can be far slower, and a surface far faster. The rates aren't checked against measurements, and an error of 10 kJ/mol changes one 8-fold at 300 °C. The methods share their entropies, whose error can be tenfold too, and isn't in the spread.", "200 °C": {"log10_of_the_rate_per_s": {"ωB97M-V": 0.9, "PBE0-D3(BJ)": -1.2, "r²SCAN-D4": -1.7, "ωB97M(2)": -0.8, "CCSD(T)": 0.4}, "spread_across_methods_in_powers_of_ten": 2.6, "in_ωB97M-V": {"set_by": "the products' parting", "ΔH_kJ_per_mol": 159, "log10_of_the_prefactor_of_exp(−ΔH/RT)_per_s": 18.4}}, "300 °C": {"log10_of_the_rate_per_s": {"ωB97M-V": 3.9, "PBE0-D3(BJ)": 2.2, "r²SCAN-D4": 1.8, "ωB97M(2)": 2.5, "CCSD(T)": 3.6}, "spread_across_methods_in_powers_of_ten": 2.2, "in_ωB97M-V": {"set_by": "the products' parting", "ΔH_kJ_per_mol": 158, "log10_of_the_prefactor_of_exp(−ΔH/RT)_per_s": 18.3}}, "400 °C": {"log10_of_the_rate_per_s": {"ωB97M-V": 6.1, "PBE0-D3(BJ)": 4.6, "r²SCAN-D4": 4.2, "ωB97M(2)": 4.9, "CCSD(T)": 5.8}, "spread_across_methods_in_powers_of_ten": 1.8, "in_ωB97M-V": {"set_by": "the products' parting", "ΔH_kJ_per_mol": 157, "log10_of_the_prefactor_of_exp(−ΔH/RT)_per_s": 18.2}}}, "species": [{"species": "Ru(C4H6)(CO)3", "name": "(butadiene)tricarbonylruthenium", "formula": "C7H6O3Ru", "spin": "singlet", "spins_tried": ["singlet", "triplet"], "starts_relaxed": {"by the learned potential": 30, "by DFT, until clearly higher": 3}, "in_PBE0-D3(BJ)": {"bonds_to_the_centre": [{"ligand": "C4H6", "count": 1, "binds": "by 4 of its 4 possible donor atoms", "distances_Å": {"Ru–C": [2.184, 2.184, 2.201, 2.201]}, "sum_of_those_bonds'_orders": 1.51, "ligand's_intrinsic_charge_e": -0.39}, {"ligand": "CO", "count": 3, "distances_Å": {"Ru–C": 1.912}, "bond_order": 0.89, "relaxed_force_constant_N_per_m": 268, "ligand's_intrinsic_charge_e": -0.09}], "angles_degrees": {"C–Ru–C": [92, 98], "C–Ru–C4H6": [118, 122]}, "centre's_charge_e": {"intrinsic": 0.65, "Bader": 0.78}, "dipole_moment_D": 2.21, "highest_filled_level_eV": -6.74, "orbital_gap_eV": 5.92, "zero_point_energy_kJ_per_mol": 300.1, "entropy_at_298_K_J_per_mol_K": 438, "strongest_harmonic_infrared_bands_[cm⁻¹,km/mol]": [[547, 82], [586, 102], [2094, 869], [2103, 1060], [2165, 602]], "atoms_Å": "Ru 0.000 0.000 0.000; C 1.714 -1.248 0.592; C 1.296 -0.451 1.700; C -0.049 -0.562 2.110; C -0.887 -1.462 1.386; H 2.697 -1.051 0.182; H 1.416 -2.288 0.543; H 1.932 0.309 2.137; H -0.441 0.113 2.861; H -0.514 -2.447 1.130; H -1.948 -1.435 1.600; C 1.098 1.366 -0.766; O 1.770 2.166 -1.219; C -0.411 -0.959 -1.600; O -0.644 -1.579 -2.525; C -1.530 1.146 0.036; O -2.456 1.809 0.070"}}, {"species": "Ru(C4H6)(CO)2", "name": "(butadiene)dicarbonylruthenium", "formula": "C6H6O2Ru", "spin": "singlet", "spins_tried": ["singlet", "triplet"], "starts_relaxed": {"by the learned potential": 30, "by DFT, until clearly higher": 2}, "in_PBE0-D3(BJ)": {"bonds_to_the_centre": [{"ligand": "C4H6", "count": 1, "binds": "by 4 of its 4 possible donor atoms", "distances_Å": {"Ru–C": [2.086, 2.157, 2.204, 2.239]}, "sum_of_those_bonds'_orders": 1.77, "ligand's_intrinsic_charge_e": -0.33}, {"ligand": "CO", "count": 1, "distances_Å": {"Ru–C": 1.871}, "bond_order": 1.08, "relaxed_force_constant_N_per_m": 291, "ligand's_intrinsic_charge_e": -0.1}, {"ligand": "CO", "count": 1, "distances_Å": {"Ru–C": 1.887}, "bond_order": 1.0, "relaxed_force_constant_N_per_m": 296, "ligand's_intrinsic_charge_e": -0.1}], "angles_degrees": {"C–Ru–C": [94], "C–Ru–C4H6": [125, 126]}, "centre's_charge_e": {"intrinsic": 0.53, "Bader": 0.69}, "dipole_moment_D": 2.69, "highest_filled_level_eV": -6.61, "orbital_gap_eV": 4.2, "zero_point_energy_kJ_per_mol": 276.4, "entropy_at_298_K_J_per_mol_K": 403, "strongest_harmonic_infrared_bands_[cm⁻¹,km/mol]": [[504, 39], [584, 31], [593, 45], [2061, 1137], [2116, 849]], "atoms_Å": "Ru 0.000 0.000 0.000; C 1.880 0.071 1.213; C 0.991 1.076 1.649; C -0.347 0.783 1.980; C -0.753 -0.595 1.852; H 1.880 -0.909 1.676; H 2.837 0.383 0.814; H 1.264 2.120 1.525; H -1.043 1.582 2.202; H -1.812 -0.810 1.940; H -0.126 -1.375 2.275; C -1.722 0.119 -0.722; O -2.784 0.195 -1.142; C 0.438 -1.569 -0.953; O 0.668 -2.601 -1.389"}}, {"species": "CO", "name": "carbon monoxide", "formula": "CO", "smiles": "[C-]#[O+]", "spin": "singlet"}], "run_times": ["search over shapes, conformers and spins, with the learned potential OrbMol-v2, 3 runs (2 to 17 atoms): 11 to 142 s each on 4 vCPUs (AMD EPYC, Intel Xeon).", "PBE0-D3(BJ) relaxations and vibrations, in the DFT code, 2 runs (15 to 17 atoms): 372 to 658 s each on 8 vCPUs (AMD EPYC).", "single points in four functionals, with PBE0's charges and bond orders, in the DFT code, 2 runs (15 to 17 atoms): 288 to 335 s each on 8 vCPUs (AMD EPYC).", "PBE0-D3(BJ) relaxations and vibrations, in the DFT code (2 atoms): 6 s on 4 vCPUs (AMD EPYC).", "single points in four functionals, with PBE0's charges and bond orders, in the DFT code (2 atoms): 9 s on 4 vCPUs (AMD EPYC).", "PBE0 single points without and with spin–orbit coupling, in the DFT code (17 atoms): 27 s on 8 vCPUs (AMD EPYC).", "CCSD(T) in a triple-zeta basis, and MP2 in a quadruple-zeta one, in the DFT code (17 atoms): 572 s on 32 vCPUs (AMD EPYC).", "PBE0 single points without and with spin–orbit coupling, in the DFT code, 2 runs (2 to 15 atoms): 3 to 34 s each on 4 vCPUs (AMD EPYC).", "CCSD(T) in a triple-zeta basis, and MP2 in a quadruple-zeta one, in the DFT code (15 atoms): 545 s on 16 vCPUs (AMD EPYC).", "CCSD(T) in a triple-zeta basis, and MP2 in a quadruple-zeta one, in the DFT code (2 atoms): 3 s on 4 vCPUs (AMD EPYC).", "PBE0-D3(BJ) single points of the two unrelaxed fragments, in the DFT code (15 atoms): 31 s on 8 vCPUs (AMD EPYC)."]}